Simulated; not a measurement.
{"formula": "CsHoZnTe3", "space_group": "Cmcm", "property": "relaxed structure and ground state", "method": {"name": "SCAN", "program": "VASP 6.6.1", "in_general": "The crystal is relaxed with density functional theory in VASP, a plane-wave PAW code, using SCAN, a meta-GGA functional, with spin. DFT starts from a learned potential's guess (PET-MAD or PET-OMat) where that lies near the starting structure, and from the starting structure too where the guess goes far. A few collinear magnetic orders are tried wherever a moment survives, and the relaxation keeps the starting symmetry unless such an order lowers it. All this is at 0 K, for perfectly ordered crystals, without zero-point energy, spin–orbit coupling, a Hubbard U or long-range dispersion forces. VASP gives the energies, forces and stresses, and our own optimiser moves the atoms and the cell, with the stress corrected for the finite cutoff.", "caveats": ["Holding 4f in the core can leave false steps in formation energy against La and Lu, which keep it in the valence. We haven't measured them in SCAN. A frozen 4f shell overstates the lanthanides' contraction. In our r²SCAN tests against measured cells, insulators' volumes were typically 2% too large with Pr or Nd and 1 to 2% too small with Dy to Tm, against 0.5% too large with Y, La or Lu.", "Spin–orbit coupling, which is left out, may narrow this gap. In our tests on 257 tellurides, pooled over methods from PBE and r²SCAN to hybrids and G₀W₀, it took 0.2 eV off the gap in the median, and up to 0.6.", "Our PAW files hold the 4f electrons of Ho in the core, as those of a trivalent ion, so its 4f moments and levels are left out unless a method treats that shell by name."]}, "notes": ["Ho is calculated as trivalent, with its 4f electrons held in the core, so their moment and levels are left out.", "Holding 4f in the core can leave false steps in formation energy against La and Lu, which keep it in the valence. We haven't measured them in SCAN. A frozen 4f shell overstates the lanthanides' contraction. In our r²SCAN tests against measured cells, insulators' volumes were typically 2% too large with Pr or Nd and 1 to 2% too small with Dy to Tm, against 0.5% too large with Y, La or Lu."], "structure": {"cell": {"a": 4.38, "b": 17.042, "c": 11.604}, "sites": [["Cs", "4c", 0, 0.2545, 0.25], ["Ho", "4a", 0, 0, 0], ["Zn", "4c", 0, 0.5386, 0.25], ["Te", "4c", 0, 0.9421, 0.25], ["Te", "8f", 0, 0.3805, 0.5574]], "relaxed_in": "SCAN", "starting_structure": "a measured one from the Crystallography Open Database", "before_relaxation": {"space_group": "Cmcm", "cell": {"a": 4.376, "b": 16.721, "c": 11.582}, "sites": [["Cs", "4c", 0, 0.2555, 0.25], ["Ho", "4a", 0, 0, 0], ["Zn", "4c", 0, 0.5397, 0.25], ["Te", "4c", 0, 0.9411, 0.25], ["Te", "8f", 0, 0.3776, 0.556]]}}, "values": {"volume_Å3_per_atom": 36.09, "density_g_per_cm3": 5.72, "formation_energy_eV_per_atom": -1.215, "band_gap_eV": 1.66, "least_direct_gap_eV": 1.66, "magnetic_order_without_4f_moments": "none"}, "measured": ["Measured at 153 K: a = 4.376 Å, b = 16.721 Å and c = 11.582 Å (Yao et al., Inorganic Chemistry, 2004; COD 4312035). The relaxed volume is 2.2% larger. In the measured cell, the relaxed fractional coordinates put every atom within 0.06 Å of its measured place."], "notes_on_the_results": {"notes": ["Relaxed CsHoZnTe₃: space group Cmcm, 12 atoms in the primitive cell, 36.09 Å³ per atom, 5.72 g/cm³", "Neighbours: Cs has 8 Te (6 at 3.88 and 2 at 4.16 Å). Ho has 6 Te at 3.06 Å [HoTe₆ octahedron]. Zn has 4 Te (2 at 2.63 and 2 at 2.74 Å) [ZnTe₄ tetrahedron, angles 106 to 117°]. Te1 has 2 Zn at 2.74 Å (106° apart), 2 Ho at 3.06 Å and 2 Cs at 3.88 Å. Te2 has 1 Zn at 2.63 Å, 2 Ho at 3.06 Å and 3 Cs (2 at 3.88 and 1 at 4.16 Å). The shortest Ho–Zn distance is 3.69 Å.", "Formation energy: −1.215 eV per atom, from bcc Cs (space group Im-3m), hcp Ho (space group P6_3/mmc, with weak ferromagnetic 5d moments in SCAN), hcp Zn (space group P6_3/mmc) and trigonal Te (space group P3_121).", "Magnetism: no moments survive from a start with parallel spins. Ho's 4f moment is left out, since its 4f electrons are held in the core.", "Band gap (SCAN): 1.66 eV, direct, at Γ. Spin–orbit coupling, which is left out, may narrow this gap. In our tests on 257 tellurides, pooled over methods from PBE and r²SCAN to hybrids and G₀W₀, it took 0.2 eV off the gap in the median, and up to 0.6."]}, "run_times": {"this_calculation": ["VASP, SCAN single point (12 atoms, 20 k-points, spin-polarised, light settings): 9.1 min on 4 vCPUs (AMD EPYC).", "The learned potential PET-OMat, finite-difference Hessian to precondition DFT's relaxation, 2 runs (12 atoms): 11 s each on 4 vCPUs (AMD EPYC).", "VASP, SCAN relaxation, 2 runs (12 atoms): 14 min (20 k-points, 4 steps) and 14 min (81 k-points, 3 steps) on 16 vCPUs (AMD EPYC).", "VASP, SCAN single point with band energies (12 atoms, 24 k-points, bands at 52 k-points): 13 min on 16 vCPUs (AMD EPYC).", "Together these used 11 vCPU-hours."]}}